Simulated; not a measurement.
{"material": "amorphous Y₀.₉Si₀.₁O₁.₅₅ on GaSb", "family": "amorphous insulators on silicon, germanium and other cubic channels", "design": {"channel": "GaSb", "host": "Y", "guest": "Si", "share": 0.1, "nitrogen": 0}, "what": "one cell of amorphous Y₀.₉Si₀.₁O₁.₅₅", "formula": "Y36O62Si4", "method": "Quenched from the melt with the learned potential PET-MAD, which also gave the vibrations, and relaxed with its cell in r²SCAN (our DFT code). The gap with vibrations is from one snapshot, so its difference from the gap at rest is noisy. A gap is at Γ. It passes over one filled level for every 20 anions, and up to as many empty ones that are spread over fewer than ten atoms. The optical permittivity is from r²SCAN in VASP.", "check_against_measurements": {"summary": "This method failed its check, against internal photoemission from one group on 12 channels and photoemission from seven groups on silicon. Between channels, a change in the insulator's conduction edge over the channel's valence edge was 0.68 eV off (root mean square), where 0.5 was allowed and predicting no change gives 0.70. A change of insulator was 0.69 eV off for electrons, against 0.64, and 0.87 for holes, against 0.92. Without silica, both were about twice as far off as predicting no change. Against internal photoemission, the conduction edges of insulators other than silica lay 0.5 eV too low on silicon, on average, and 0.5 eV too high on germanium. Barriers for holes were 0.7 eV too high on average, and Al₂O₃'s and HfO₂'s on silicon 0.9 to 2.3 eV too high. Nine of the alloy channels weren't compared, SiGe among them. The channel's gap, which the barrier for electrons subtracts, is unchecked, as are the density, the permittivity and the bonds.", "properties": {}}, "caveats": ["By our own rule, a cell is partly crystallised if its cations' strongest Bragg peak is over half a perfect crystal's. Glassy ones have 0.15 to 0.4 of it, and some lie between.", "The hybrid's gaps of these glasses can miss those of real films by about 2 eV either way. Silica's is 9.9 eV against a measured 8.9 (Afanas'ev and Stesmans, 2000)."], "quench_ps": 13.8, "partly_crystallised": false, "density_g_cm3": 4.886, "optical_permittivity_zz": 3.696, "gap_ev": {"r2scan": 4.222, "hse06": 5.238, "dielectric_dependent_pbe0": 6.163, "dielectric_dependent_pbe0_with_vibrations": 5.875}, "cations": {"Si": {"anions_around": 4.0, "median_bond_angstrom": 1.631}, "Y": {"anions_around": 6.528, "median_bond_angstrom": 2.308}}, "largest_force_left_ev_angstrom": 0.037, "structure_from_learned_potential": {"lattice_angstrom": [[11.379, 0.0, 0.0], [0.0, 11.379, 0.0], [0.0, 0.0, 11.379]], "sites_fractional": [["O", 0.3532, 0.9819, 0.7965], ["Y", 0.9608, 0.8672, 0.6214], ["Y", 0.1995, 0.372, 0.4295], ["O", 0.0782, 0.0174, 0.5339], ["Y", 0.1985, 0.8961, 0.4192], ["O", 0.1044, 0.7515, 0.5143], ["O", 0.638, 0.2547, 0.8055], ["Y", 0.4288, 0.3658, 0.2466], ["O", 0.6608, 0.7178, 0.037], ["O", 0.42, 0.4476, 0.8573], ["Y", 0.0182, 0.7322, 0.1221], ["O", 0.621, 0.6436, 0.5974], ["O", 0.9068, 0.7298, 0.2868], ["O", 0.9359, 0.2209, 0.8342], ["Y", 0.9894, 0.6223, 0.4219], ["Y", 0.7927, 0.4626, 0.9406], ["O", 0.4015, 0.0056, 0.0227], ["O", 0.3013, 0.2515, 0.326], ["Y", 0.042, 0.4437, 0.1368], ["O", 0.6099, 0.6837, 0.3451], ["O", 0.1081, 0.7712, 0.9418], ["Y", 0.2333, 0.9878, 0.1596], ["O", 0.1171, 0.9205, 0.7409], ["Y", 0.1145, 0.239, 0.9157], ["O", 0.652, 0.396, 0.6099], ["O", 0.2157, 0.6063, 0.7788], ["O", 0.1764, 0.8147, 0.2174], ["O", 0.7811, 0.1944, 0.6439], ["O", 0.4012, 0.5183, 0.1324], ["O", 0.5643, 0.1883, 0.329], ["Y", 0.2979, 0.5479, 0.9694], ["Y", 0.4874, 0.8403, 0.3374], ["Y", 0.7613, 0.7852, 0.8787], ["O", 0.9089, 0.4628, 0.7743], ["O", 0.1158, 0.0282, 0.2943], ["O", 0.7949, 0.2572, 0.4058], ["O", 0.0128, 0.2868, 0.4527], ["Y", 0.6906, 0.0948, 0.4607], ["O", 0.3354, 0.1997, 0.8745], ["Y", 0.7569, 0.8035, 0.3932], ["Y", 0.4902, 0.9086, 0.655], ["O", 0.3018, 0.2505, 0.5692], ["O", 0.4126, 0.5133, 0.6211], ["O", 0.1175, 0.5168, 0.3163], ["O", 0.582, 0.8148, 0.7968], ["Y", 0.516, 0.3127, 0.9499], ["Si", 0.8926, 0.3606, 0.4114], ["O", 0.8577, 0.7209, 0.53], ["Y", 0.2094, 0.0808, 0.6579], ["Y", 0.0377, 0.5936, 0.8501], ["Y", 0.2738, 0.6327, 0.5573], ["O", 0.9286, 0.0863, 0.0105], ["Y", 0.7809, 0.1123, 0.8478], ["Y", 0.5835, 0.6017, 0.1661], ["O", 0.3563, 0.5012, 0.3856], ["Y", 0.5222, 0.0892, 0.1686], ["O", 0.3308, 0.7504, 0.4068], ["O", 0.1598, 0.4737, 0.5851], ["Y", 0.7217, 0.309, 0.2121], ["Y", 0.4043, 0.1465, 0.4455], ["O", 0.8947, 0.4186, 0.2818], ["O", 0.3934, 0.7089, 0.916], ["O", 0.4458, 0.7547, 0.1686], ["O", 0.8948, 0.8477, 0.0287], ["Y", 0.7915, 0.5812, 0.6553], ["Y", 0.516, 0.8323, 0.9937], ["O", 0.0738, 0.2398, 0.1164], ["O", 0.1413, 0.4222, 0.939], ["Si", 0.3284, 0.0632, 0.9124], ["O", 0.3334, 0.9916, 0.539], ["Y", 0.959, 0.3121, 0.6708], ["Y", 0.2892, 0.3886, 0.7094], ["Y", 0.0155, 0.9362, 0.9031], ["Si", 0.6524, 0.2637, 0.66], ["Y", 0.7812, 0.9807, 0.1156], ["Y", 0.5116, 0.6227, 0.7588], ["O", 0.6011, 0.4396, 0.298], ["O", 0.3777, 0.7593, 0.6632], ["O", 0.6498, 0.9416, 0.2503], ["O", 0.3775, 0.999, 0.2867], ["Y", 0.2538, 0.7941, 0.8097], ["O", 0.6426, 0.4255, 0.0561], ["O", 0.1891, 0.0448, 0.9593], ["Y", 0.9782, 0.1, 0.3913], ["O", 0.8728, 0.3176, 0.0661], ["O", 0.1351, 0.2513, 0.7261], ["O", 0.4347, 0.2442, 0.102], ["O", 0.677, 0.1629, 0.0851], ["Si", 0.9384, 0.1951, 0.1041], ["O", 0.5931, 0.9245, 0.4917], ["O", 0.68, 0.961, 0.9585], ["O", 0.8634, 0.9519, 0.7795], ["O", 0.9136, 0.7151, 0.7622], ["Y", 0.2853, 0.6398, 0.2469], ["O", 0.8452, 0.9739, 0.4565], ["O", 0.8845, 0.4625, 0.5119], ["Y", 0.5491, 0.519, 0.4766], ["O", 0.8786, 0.1394, 0.2207], ["O", 0.932, 0.5673, 0.0238], ["O", 0.6985, 0.5875, 0.8277], ["O", 0.1611, 0.5936, 0.1028], ["O", 0.5616, 0.1718, 0.5918]]}, "structure_after_r2scan": {"lattice_angstrom": [[11.367, 0.006, -0.236], [0.006, 11.169, 0.207], [-0.236, 0.207, 11.534]], "sites_fractional": [["O", 0.3502, 0.9705, 0.8135], ["Y", 0.9584, 0.8713, 0.6157], ["Y", 0.2083, 0.3649, 0.4375], ["O", 0.083, 0.0092, 0.5297], ["Y", 0.2032, 0.8879, 0.4216], ["O", 0.103, 0.7421, 0.5115], ["O", 0.6498, 0.2838, 0.8008], ["Y", 0.4333, 0.3589, 0.2582], ["O", 0.6615, 0.7389, 0.0452], ["O", 0.4205, 0.4398, 0.8667], ["Y", 0.022, 0.7315, 0.1198], ["O", 0.5943, 0.6785, 0.6003], ["O", 0.9074, 0.7427, 0.278], ["O", 0.914, 0.2733, 0.8417], ["Y", 0.983, 0.6228, 0.4141], ["Y", 0.8015, 0.4356, 0.9206], ["O", 0.4003, 0.0093, 0.0328], ["O", 0.304, 0.2429, 0.3377], ["Y", 0.0412, 0.4376, 0.1377], ["O", 0.6158, 0.6867, 0.3468], ["O", 0.1093, 0.768, 0.9451], ["Y", 0.2253, 0.0022, 0.1647], ["O", 0.1167, 0.9069, 0.7387], ["Y", 0.0915, 0.2361, 0.9186], ["O", 0.6582, 0.4297, 0.6064], ["O", 0.2065, 0.6, 0.7847], ["O", 0.1795, 0.8145, 0.2169], ["O", 0.7846, 0.221, 0.6369], ["O", 0.4013, 0.5172, 0.1421], ["O", 0.5651, 0.1919, 0.3322], ["Y", 0.2961, 0.532, 0.9773], ["Y", 0.4862, 0.8373, 0.3307], ["Y", 0.7547, 0.7783, 0.8833], ["O", 0.9121, 0.4874, 0.7534], ["O", 0.1143, 0.0212, 0.3002], ["O", 0.8064, 0.2536, 0.3891], ["O", 0.0198, 0.2875, 0.4466], ["Y", 0.6954, 0.1134, 0.4742], ["O", 0.3518, 0.1978, 0.8702], ["Y", 0.7622, 0.8178, 0.3744], ["Y", 0.5021, 0.8591, 0.6324], ["O", 0.3022, 0.2314, 0.5776], ["O", 0.409, 0.4988, 0.6283], ["O", 0.1217, 0.5212, 0.3267], ["O", 0.5748, 0.8065, 0.8041], ["Y", 0.5259, 0.2998, 0.9589], ["Si", 0.8988, 0.3633, 0.4046], ["O", 0.8537, 0.7234, 0.5196], ["Y", 0.2126, 0.0657, 0.6604], ["Y", 0.0316, 0.6009, 0.8538], ["Y", 0.2588, 0.6205, 0.5765], ["O", 0.9316, 0.0938, 0.9952], ["Y", 0.7856, 0.1235, 0.8335], ["Y", 0.5837, 0.6041, 0.164], ["O", 0.3617, 0.4886, 0.3887], ["Y", 0.5187, 0.0899, 0.1796], ["O", 0.3437, 0.7377, 0.4188], ["O", 0.1549, 0.4463, 0.6014], ["Y", 0.7214, 0.3156, 0.2055], ["Y", 0.412, 0.1314, 0.4573], ["O", 0.8973, 0.4322, 0.279], ["O", 0.398, 0.6932, 0.9243], ["O", 0.4449, 0.7548, 0.1676], ["O", 0.8965, 0.8485, 0.0195], ["Y", 0.7809, 0.5974, 0.6507], ["Y", 0.508, 0.8389, 0.9857], ["O", 0.0776, 0.2226, 0.126], ["O", 0.1326, 0.416, 0.9499], ["Si", 0.3274, 0.0624, 0.9161], ["O", 0.3362, 0.9743, 0.5475], ["Y", 0.9749, 0.3366, 0.6627], ["Y", 0.2998, 0.3591, 0.7199], ["Y", 0.0149, 0.9327, 0.8926], ["Si", 0.6585, 0.2926, 0.6568], ["Y", 0.7722, 0.9742, 0.0981], ["Y", 0.5048, 0.6059, 0.7724], ["O", 0.6053, 0.4454, 0.297], ["O", 0.365, 0.7405, 0.6766], ["O", 0.6459, 0.9347, 0.2334], ["O", 0.3735, 0.999, 0.2915], ["Y", 0.2554, 0.7876, 0.8182], ["O", 0.6516, 0.4287, 0.0496], ["O", 0.1874, 0.0497, 0.957], ["Y", 0.9795, 0.0986, 0.3889], ["O", 0.8767, 0.3115, 0.0777], ["O", 0.1282, 0.2286, 0.7375], ["O", 0.4304, 0.2506, 0.1076], ["O", 0.6633, 0.1673, 0.0808], ["Si", 0.9408, 0.1824, 0.1066], ["O", 0.5817, 0.9505, 0.478], ["O", 0.6866, 0.9742, 0.9317], ["O", 0.8779, 0.9825, 0.7579], ["O", 0.9039, 0.7349, 0.7637], ["Y", 0.2858, 0.6346, 0.2513], ["O", 0.8423, 0.9804, 0.4611], ["O", 0.8871, 0.4606, 0.5054], ["Y", 0.5377, 0.5384, 0.4744], ["O", 0.879, 0.1108, 0.2111], ["O", 0.9298, 0.5594, 0.0165], ["O", 0.6997, 0.5846, 0.8262], ["O", 0.1619, 0.5866, 0.1073], ["O", 0.565, 0.2053, 0.5881]]}, "run_times": ["r²SCAN and HSE06 on the channel's crystal in our DFT code (8 atoms): 64 s on 16 vCPUs (AMD EPYC).", "melt, quench and vibrations of the glass with PET-MAD, 6 runs (102 atoms): 940 to 2,115 s each on 4 vCPUs (AMD EPYC, Intel Xeon).", "r²SCAN relaxation of the glass in our DFT code, 6 runs (102 atoms): 167 to 469 s each on 16 vCPUs (AMD EPYC, Intel Xeon).", "levels of the glass in our DFT code, once with HSE06 and twice with dielectric-dependent PBE0, 6 runs (102 atoms): 212 to 444 s each on 16 vCPUs (AMD EPYC, Intel Xeon).", "melt and quench of the insulator on the channel with PET-MAD, 10 runs (253 atoms): 1,223 to 1,869 s each on 16 vCPUs (AMD EPYC).", "r²SCAN relaxation of the stack in our DFT code, 10 runs (253 atoms): 307 to 991 s each on 16 vCPUs (AMD EPYC, Intel Xeon)."]}